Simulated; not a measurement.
{"formula": "Zr2Co2In", "space_group": "P4/mbm", "property": "vacancy", "of": {"defect": "Co vacancy", "charge": 0}, "method": {"name": "r²SCAN supercell, relaxed in a fixed cell", "program": "dft", "known_error": "In 25 pure metals the vacancy's energy was 0.3 eV from the measured one on average and up to 1.1 eV off; no alloy or metallic compound was checked, and of magnetic compounds only two oxides, whose O vacancies were 0.3 and 0.9 eV too high."}, "notes": ["It is in an antiferromagnetic supercell of 60 atoms that repeats every 10.2 Å.", "In the compound the chemical potential of Co is at most its element's, and wherever it is lower, the vacancy costs less by as much.", "The remaining notes are on the crystal's structure and ground state.", "r²SCAN puts the magnetic metals Cr, Fe and Co too low in energy beside many of their compounds, so one that has been made can seem unstable, most of all where that element is among its competing phases.", "r²SCAN can give a metal moments that are too large, or that the real one lacks, and can choose the wrong order."], "values": {"formation_energy_with_its_atom_put_in_its_element_eV": 0.81, "the_same_with_no_atom_moved_eV": 0.9, "element_as": "ferromagnetic fcc Co (space group Fm-3m, lower in r²SCAN than its usual form)", "change_of_net_moment_muB": 1.2}, "structure": {"cell": {"a": 7.23, "c": 3.336}, "sites": [["Zr", "4g", 0.1738, 0.6738, 0], ["Co", "4h", 0.3826, 0.8826, 0.5], ["In", "2b", 0, 0, 0.5]], "relaxed_in": "r²SCAN", "starting_structure": "a calculated one from the Materials Project"}, "ground_state": {"method": "r²SCAN", "program": "dft", "energy_above_hull_meV_per_atom": 1, "magnetic_order": "antiferromagnetic"}, "notes_on_the_results": {"notes": ["Relaxing moves the nearest atoms: 1 Co by under 0.01 Å; 6 Zr by 0.04 Å inwards on average.", "A learned potential (PET-OMat) gave DFT its first guess, and found no other low minimum by pushing the atoms around this vacancy."]}, "run_times": {"this_property": ["The learned potential PET-OMat, relaxations of a supercell with a vacancy (59 atoms, 1 defect position): 29 s on 16 vCPUs (AMD EPYC).", "r²SCAN relaxation in a fixed cell, 2 runs (16 k-points, spin-polarised): 71 s (60 atoms, 4 steps) and 2.2 min (59 atoms, 5 steps) on 16 vCPUs (Intel Xeon).", "r²SCAN single point, 3 runs (spin-polarised): from 45 s (10 atoms, 882 k-points) to 6.5 min (59 atoms, 147 k-points) on 16 vCPUs (Intel Xeon), summing to 8.4 min.", "r²SCAN single point (10 atoms, 96 k-points, spin-polarised): 25 s on 4 vCPUs (Intel Xeon Platinum 8259CL).", "Together these used 3.3 vCPU-hours.", "Its runs, timed or not, include those on the perfect crystal, but not any shared ones behind its element's energy."]}}